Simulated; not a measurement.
{"formula": "Cr5Mn", "space_group": "C2/m", "property": "plasma frequency and Fermi velocity", "method": {"name": "r²SCAN", "program": "The DFT code and BoltzTraP2 26.3.1", "known_error": "In our tests on 28 metals, its plasma frequencies missed the measured ones by 13% in the median and were mostly too high, most of all in the magnets Fe and FeSn, at 1.7 and 2.6 times the measured."}, "notes": ["BoltzTraP2 interpolated the bands from 943 irreducible k-points. The sums over the Fermi surface are at 300 K, without spin–orbit coupling. The plasma frequency is Drude's, unscreened. All electrons are taken to have one mean free path λ, which isn't calculated. Correlations that make electrons heavier are left out.", "These are the figures of the magnetic order that is given, and can change much with that order.", "The remaining notes are on the crystal's structure and ground state.", "r²SCAN puts the magnetic metals Cr, Fe and Co too low in energy beside many of their compounds, so one that has been made can seem unstable, most of all where that element is among its competing phases.", "r²SCAN can give a metal moments that are too large, or that the real one lacks, and can choose the wrong order.", "r²SCAN's large moments on Cr made several metals' volumes over 5% too large in our tests."], "values": {"plasma_frequency_eV": 2.49, "rms_fermi_velocity_1e5_m_per_s": 2.38, "resistivity_times_mean_free_path_1e-16_ohm_m2": 20.2, "lowest_plasma_frequency_eV": 2.2, "highest_plasma_frequency_eV": 2.66, "resistivity_times_mean_free_path_along_best_axis_1e-16_ohm_m2": 16.2, "resistivity_times_mean_free_path_along_worst_axis_1e-16_ohm_m2": 25.9}, "structure": {"cell": {"a": 9.466, "b": 2.979, "c": 5.969, "beta": 108.37}, "sites": [["Cr", "2a", 0, 0, 0], ["Cr", "4i", 0.3329, 0, 0.6678], ["Cr", "4i", 0.3323, 0, 0.165], ["Mn", "2c", 0, 0, 0.5]], "relaxed_in": "r²SCAN", "starting_structure": "a calculated one from the Alexandria database"}, "ground_state": {"method": "r²SCAN", "program": "dft", "energy_above_hull_meV_per_atom": 26, "magnetic_order": "antiferromagnetic"}, "notes_on_the_results": {"notes": ["The plasma frequency is 2.66 eV at 2° from the normal to the bc plane, 2.57 at 2° from c and 2.20 along b, with a root mean square of 2.49. On their own k-mesh, these sums have 0.56 states per eV and atom at the Fermi level.", "The resistivity times λ is 16.2 × 10⁻¹⁶ Ω m² normal to the bc plane, 20.6 along c and 25.9 along b, with a harmonic mean of 20.2."]}, "run_times": {"this_property": ["r²SCAN single point with band energies, 6 runs (12 atoms, 540 k-points, spin-polarised): from 25 s (bands at 133 k-points) to 76 s (bands at 320 k-points) on 16 vCPUs (Intel Xeon), summing to 5.2 min.", "BoltzTraP2, band interpolation and Boltzmann transport, 3 runs (12 atoms): from 4 s (20 bands, 133 irreducible k-points) to 7 s (22 bands, 943 irreducible k-points) on 4 vCPUs (Intel Xeon), summing to 16 s.", "Together these used 85 vCPU-minutes."]}}